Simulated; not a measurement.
{"series": "Ni(cyclo[CCHCHCHCH])(CH2CHCH2)* → Ni(CH2CHCH2)* + cyclo[CCHCHCHCH]*, on the clean faces of conductors", "what_changes": "the face", "about": "These values are gathered from the members' own records, and the series may have further members that aren't given here. A pair of members is compared in the methods that have both. The methods disagree on it if two put it in opposite orders, each by more than any stated margin, and it's otherwise too close to tell if one is within that margin. Signs are counted likewise. A percentage is null where the mean size is within the margin. Agreement between methods doesn't show that they're right.", "quantities": [{"quantity": "the reaction's energy, in eV", "methods_and_checks": ["Plane-wave PAW DFT. rev-vdW-DF2 made the structures and vibrations, from starts that learned potentials proposed, and r²SCAN+rVV10, optB88-vdW and RPBE are single points on those structures. optB88-vdW is close kin to rev-vdW-DF2, so their agreement shows little, and RPBE has no dispersion, so it binds large fragments too weakly. A star marks what is adsorbed. Each fragment is alone in its cell on a clean face, where a film that grows is crowded and rough. Energies are electronic, with no zero-point energy unless they say so. Against 9 binding energies of H, O and small molecules on Ru, Rh and Ir, derived from measurements, the mean absolute error was 0.33 eV (29% of the mean size) in rev-vdW-DF2, 0.49 (43%) in r²SCAN+rVV10, 0.33 (29%) in optB88-vdW and 0.29 (25%) in RPBE. In rev-vdW-DF2, all of them were too strong. RPBE's error is mostly that of NH₃ and two alkanes, which it binds too weakly or not at all. In rev-vdW-DF2, 7 differences between them of over 0.2 eV (0.61 on average) were 25% off, and 100% had the right sign. So rev-vdW-DF2 missed our pass mark (0.2 eV and 25%, with differences under 50% off and 85% right in sign). Trends between faces are barely tested. No measured case had a halogen, a precursor or a large ligand, or was on Mo or a compound. In all 26 whole reactions that were checked against tabulated enthalpies (of metal halides, carbonyls and RuO₄), all four methods put the way from the gaseous precursor to the film too far uphill, by a mean 1.6 to 1.9 eV a molecule (47% to 57% of the mean size). Their spread doesn't show this error, and how it's shared among the steps is unknown."], "members": [{"member": "Ni(111)", "note": "Ni(cyclo[CCHCHCHCH])(CH2CHCH2)* has a ring that lies on the slab, and holds its Ni by only one carbon, so it's well on the way to splitting.", "rev-vdW-DF2": 0.91, "r²SCAN+rVV10": 1.04, "optB88-vdW": 0.88, "RPBE": 0.62}, {"member": "NiAl(100)", "note": "Ni(cyclo[CCHCHCHCH])(CH2CHCH2)* has a ring that lies on the slab, and holds its Ni by only one carbon, so it's well on the way to splitting.", "rev-vdW-DF2": -0.47, "r²SCAN+rVV10": -0.47, "optB88-vdW": -0.54, "RPBE": -0.57}, {"member": "NiAl(110)", "note": "Ni(cyclo[CCHCHCHCH])(CH2CHCH2)* has a ring that lies on the slab, and holds its Ni by only one carbon, so it's well on the way to splitting.", "rev-vdW-DF2": 0.32, "r²SCAN+rVV10": 0.38, "optB88-vdW": 0.23, "RPBE": 0.2}, {"member": "NiSi(010)", "note": "Ni(cyclo[CCHCHCHCH])(CH2CHCH2)* has a ring that lies on the slab, and holds its Ni by only one carbon, so it's well on the way to splitting.", "rev-vdW-DF2": -0.8, "r²SCAN+rVV10": -0.87, "optB88-vdW": -0.8, "RPBE": -0.98}, {"member": "NiSi(111)", "rev-vdW-DF2": -0.64, "r²SCAN+rVV10": -0.8, "optB88-vdW": -0.56, "RPBE": -0.53}, {"member": "NiSi₂(111)", "rev-vdW-DF2": -0.55, "r²SCAN+rVV10": -0.46, "optB88-vdW": -0.47, "RPBE": -0.69}, {"member": "Ni₂Al₃(10-11)", "note": "Ni(cyclo[CCHCHCHCH])(CH2CHCH2)* has a ring that lies on the slab, and holds its Ni by only one carbon, so it's well on the way to splitting.", "rev-vdW-DF2": -0.26, "r²SCAN+rVV10": -0.23, "optB88-vdW": -0.3, "RPBE": -0.46}, {"member": "δ-Ni₂Si(100)", "note": "Ni(cyclo[CCHCHCHCH])(CH2CHCH2)* has a ring that lies on the slab, and holds its Ni by only one carbon, so it's well on the way to splitting.", "rev-vdW-DF2": 0.39, "r²SCAN+rVV10": 0.27, "optB88-vdW": 0.44, "RPBE": 0.3}], "agreement": {"margin": 0.05, "all methods but RPBE": {"on_each_member's_sign": {"agree": 8, "disagree": 0}, "on_each_pair's_order": {"agree": 25, "disagree": 2, "too_close_to_tell": 1}}, "all methods": {"on_each_member's_sign": {"agree": 8, "disagree": 0}, "on_each_pair's_order": {"agree": 24, "disagree": 3, "too_close_to_tell": 1}}, "r²SCAN+rVV10 against rev-vdW-DF2": {"on_each_member's_sign": {"agree": 8, "disagree": 0}, "on_each_pair's_order": {"agree": 26, "disagree": 1, "too_close_to_tell": 1}, "mean_difference": -0.005, "mean_absolute_difference_as_percent_of_the_mean_size": 15.2, "mean_absolute_difference_in_changes_between_members_as_percent_of_their_mean_size": 17.6}, "optB88-vdW against rev-vdW-DF2": {"on_each_member's_sign": {"agree": 8, "disagree": 0}, "on_each_pair's_order": {"agree": 26, "disagree": 1, "too_close_to_tell": 1}, "mean_difference": -0.0025, "mean_absolute_difference_as_percent_of_the_mean_size": 10.1, "mean_absolute_difference_in_changes_between_members_as_percent_of_their_mean_size": 11.2}, "RPBE against rev-vdW-DF2": {"on_each_member's_sign": {"agree": 8, "disagree": 0}, "on_each_pair's_order": {"agree": 26, "disagree": 1, "too_close_to_tell": 1}, "mean_difference": -0.126, "mean_absolute_difference_as_percent_of_the_mean_size": 28.3, "mean_absolute_difference_in_changes_between_members_as_percent_of_their_mean_size": 18.1}}}, {"quantity": "the barrier, as the rise from the reactants to the highest of them, the top and the products, in eV", "methods_and_checks": ["Plane-wave PAW DFT. rev-vdW-DF2 made the structures and vibrations, from starts that learned potentials proposed, and r²SCAN+rVV10, optB88-vdW and RPBE are single points on those structures. optB88-vdW is close kin to rev-vdW-DF2, so their agreement shows little, and RPBE has no dispersion, so it binds large fragments too weakly. A star marks what is adsorbed. Each fragment is alone in its cell on a clean face, where a film that grows is crowded and rough. Energies are electronic, with no zero-point energy unless they say so. Against 15 barriers of small molecules on Ru, Rh, Ir and NiAl, derived from measurements (three are those of functionals that match molecular beams, one of them RPBE), the mean absolute error was 0.41 eV (46% of the mean size) in rev-vdW-DF2, 0.50 (55%) in r²SCAN+rVV10, 0.35 (39%) in optB88-vdW and 0.16 (18%) in RPBE. On average rev-vdW-DF2 put the 7 from the gas 0.56 eV (77%) too low, the 5 splittings on the surface 0.29 eV (31%) too low and the 3 recombinations 0.28 eV (22%) too high. In rev-vdW-DF2, 29 differences between them of over 0.2 eV (0.87 on average) were 58% off, and 86% had the right sign. So rev-vdW-DF2 missed our pass mark (0.2 eV and 25%, with differences under 50% off and 85% right in sign). RPBE met it. Trends between faces are barely tested. No measured case had a halogen, a precursor or a large ligand, or was on Mo or a silicide. In all 26 whole reactions that were checked against tabulated enthalpies (of metal halides, carbonyls and RuO₄), all four methods put the way from the gaseous precursor to the film too far uphill, by a mean 1.6 to 1.9 eV a molecule (47% to 57% of the mean size). Their spread doesn't show this error, and how it's shared among the steps is unknown."], "members": [{"member": "Ni(111)", "note": "On the lowest proposed path DFT found no saddle, and its products relaxed straight back to the reactants. The path may rise further, so the barrier is a lower bound for it. Ni(cyclo[CCHCHCHCH])(CH2CHCH2)* has a ring that lies on the slab, and holds its Ni by only one carbon, so it's well on the way to splitting.", "rev-vdW-DF2": 0.91, "r²SCAN+rVV10": 1.04, "optB88-vdW": 0.88, "RPBE": 0.69}, {"member": "NiAl(100)", "note": "Ni(cyclo[CCHCHCHCH])(CH2CHCH2)* has a ring that lies on the slab, and holds its Ni by only one carbon, so it's well on the way to splitting. On a rigid slab the saddle has no imaginary mode, so its lowest one is left out of the rates. ", "rev-vdW-DF2": 0.58, "r²SCAN+rVV10": 0.77, "optB88-vdW": 0.42, "RPBE": 0.51}, {"member": "NiAl(110)", "note": "Ni(cyclo[CCHCHCHCH])(CH2CHCH2)* has a ring that lies on the slab, and holds its Ni by only one carbon, so it's well on the way to splitting.", "rev-vdW-DF2": 0.72, "r²SCAN+rVV10": 0.81, "optB88-vdW": 0.62, "RPBE": 0.61}, {"member": "NiSi(010)", "note": "Ni(cyclo[CCHCHCHCH])(CH2CHCH2)* has a ring that lies on the slab, and holds its Ni by only one carbon, so it's well on the way to splitting.", "rev-vdW-DF2": 0.36, "r²SCAN+rVV10": 0.38, "optB88-vdW": 0.32, "RPBE": 0.38}, {"member": "NiSi(111)", "note": "The reactants are still whole on both sides of this saddle, so it only changes how they're bound. ", "rev-vdW-DF2": 0.44, "r²SCAN+rVV10": 0.44, "optB88-vdW": 0.49, "RPBE": 0.52}, {"member": "NiSi₂(111)", "rev-vdW-DF2": 0.52, "r²SCAN+rVV10": 0.77, "optB88-vdW": 0.48, "RPBE": 0.33}, {"member": "Ni₂Al₃(10-11)", "note": "Ni(cyclo[CCHCHCHCH])(CH2CHCH2)* has a ring that lies on the slab, and holds its Ni by only one carbon, so it's well on the way to splitting.", "rev-vdW-DF2": 0.42, "r²SCAN+rVV10": 0.52, "optB88-vdW": 0.34, "RPBE": 0.34}, {"member": "δ-Ni₂Si(100)", "note": "Ni(cyclo[CCHCHCHCH])(CH2CHCH2)* has a ring that lies on the slab, and holds its Ni by only one carbon, so it's well on the way to splitting.", "rev-vdW-DF2": 0.54, "r²SCAN+rVV10": 0.51, "optB88-vdW": 0.55, "RPBE": 0.49}], "agreement": {"margin": 0.05, "all methods but RPBE": {"on_each_member's_sign": {"agree": 8, "disagree": 0}, "on_each_pair's_order": {"agree": 18, "disagree": 5, "too_close_to_tell": 5}}, "all methods": {"on_each_member's_sign": {"agree": 8, "disagree": 0}, "on_each_pair's_order": {"agree": 15, "disagree": 6, "too_close_to_tell": 7}}, "r²SCAN+rVV10 against rev-vdW-DF2": {"on_each_member's_sign": {"agree": 8, "disagree": 0}, "on_each_pair's_order": {"agree": 21, "disagree": 0, "too_close_to_tell": 7}, "mean_difference": 0.0938, "mean_absolute_difference_as_percent_of_the_mean_size": 18.0, "mean_absolute_difference_in_changes_between_members_as_percent_of_their_mean_size": 56.1}, "optB88-vdW against rev-vdW-DF2": {"on_each_member's_sign": {"agree": 8, "disagree": 0}, "on_each_pair's_order": {"agree": 21, "disagree": 2, "too_close_to_tell": 5}, "mean_difference": -0.0487, "mean_absolute_difference_as_percent_of_the_mean_size": 11.4, "mean_absolute_difference_in_changes_between_members_as_percent_of_their_mean_size": 37.5}, "RPBE against rev-vdW-DF2": {"on_each_member's_sign": {"agree": 8, "disagree": 0}, "on_each_pair's_order": {"agree": 19, "disagree": 1, "too_close_to_tell": 8}, "mean_difference": -0.0775, "mean_absolute_difference_as_percent_of_the_mean_size": 18.3, "mean_absolute_difference_in_changes_between_members_as_percent_of_their_mean_size": 57.7}}}]}